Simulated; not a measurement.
{"formula": "RbMgInBr4", "space_group": "P2_1/m", "property": "Bader charges", "method": {"name": "r²SCAN+rVV10, with Bader's analysis of the density", "program": "our DFT code", "known_error": "In our tests on over 100 crystals, our DFT code's and VASP's mean charges of an element differed by 0.01 e in the median, and by about 0.3 e at most, in perchlorates, where our DFT code's match a calculation with all the electrons."}, "notes": ["A Bader charge is not an oxidation state: in a salt it's usually smaller, and in an alloy it also counts how the atoms share the space.", "Our own script averages the atoms' charges, and gives any maximum of the density on a bond between two like atoms of a non-metal or metalloid to those atoms.", "The remaining notes are on the crystal's structure and ground state.", "The gap of a halide in r²SCAN+rVV10 is typically 25 to 35% too narrow, by our tests."], "structure": {"cell": {"a": 6.88, "b": 7.484, "c": 9.976, "beta": 111.87}, "sites": [["Rb", "2e", 0.1848, 0.25, 0.4164], ["Mg", "2e", 0.7102, 0.25, 0.7921], ["In", "2e", 0.3307, 0.25, 0.9938], ["Br", "2e", 0.946, 0.25, 0.6579], ["Br", "2e", 0.9083, 0.25, 0.0584], ["Br", "4f", 0.5241, 0.0127, 0.2796]], "relaxed_in": "r²SCAN+rVV10", "starting_structure": "a calculated one from the Alexandria database"}, "values": {"mean_charges_e": {"Rb": 0.87, "Mg": 1.68, "In": 0.73, "Br": -0.82}, "mean_basin_volumes_Å3": {"Rb": 29.8, "Mg": 6.2, "In": 31.7, "Br": 42.6}}, "ground_state": {"method": "r²SCAN+rVV10", "program": "our DFT code", "energy_above_hull_meV_per_atom": 51, "magnetic_order": "none"}, "run_times": {"this_property": ["Our DFT code, r²SCAN+rVV10 single point with Bader charges (14 atoms, 90 k-points): 20 s on 16 vCPUs (Intel Xeon)."]}}